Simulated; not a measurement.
{"material": "amorphous SiO₂/largely crystalline HfO₂ with an oxide layer of 75% Ta and 25% Sn", "family": "dipole layers between amorphous silica and largely crystalline hafnia", "design": {"dopant": "Ta", "codopant": "Sn", "share": 25}, "added_cations_1e14_per_cm2": {"Sn": 1.81, "Ta": 5.44}, "method": "Learned potentials made this structure. NEP89 quenched the two films, and PET-MAD relaxed them, and then, with every mass set to 25 u, melted the middle of the stack at 5000 K, held it at 3200 K for 4.5 ps, cooled it to 1400 K in 9 ps and then to 100 K, and relaxed it. r²SCAN at 500 eV (PAW, Γ point, dipole correction) then relaxed it for up to 12 steps, towards 0.12 eV/Å. Atoms tagged 0 stayed where the potentials put them, and those tagged 2 moved as one body. The undoped stacks' and crystalline oxides' values were calculated beforehand in the DFT code, with the same PAW files. A threshold shift is the vacuum step of a blank, which is the same stack with a layer of HfO₂, less this stack's.", "check_against_measurements": "This method missed its check: for six elements, differences between mean shifts were 0.32 V off, where 0.25 was allowed and predicting no change gives 0.44. That supports a large change's direction, and not its size. The other quantities are unchecked. No measured shift was compared for Sn.", "limits": "There is no silicon channel, gate metal or fixed charge, and the layer was put at the interface by hand. The potentials have no explicit long-range electrostatics. PET-MAD's energies favour large dipoles more than r²SCAN's do, so it probably exaggerates differences between layers. The slab's free faces can set its gap. The melt's height is fixed by an assumed volume for each oxide, which the added thickness mostly repeats.", "note": "This is one small glass. Its step scatters from glass to glass by 0.6 to 1.2 V, depending on the layer, so only the mean of many is a prediction. A state's shares are as the DFT code divides it among the atoms, and another division would give other shares.", "zero_of_the_shifts": "The blank only adds HfO₂ to HfO₂, which should shift nothing, yet its vacuum step lies 0.26 ± 0.05 V from that of the stack with no layer, for an unknown cause. So the zero of these shifts is unsure by about that much, and those from the blank were mostly more negative than the measured ones. This layer's mean shift is negative from the blank and positive from the stack with no layer, so the calculation doesn't show which way it moves a threshold.", "threshold_shift_of_all_cells_V": {"mean": -0.155, "standard_error": 0.073, "cells": 118, "mean_from_the_stack_with_no_layer": 0.145}, "r2SCAN": {"vacuum_step_hafnia_less_silica_eV": -1.352, "slab_gap_eV": 3.569, "highest_filled_state_shares": {"O": 0.95, "Si": 0.0, "Hf": 0.05, "Ta": 0.01, "Sn": 0.0}, "lowest_empty_state_shares": {"O": 0.52, "Si": 0.01, "Hf": 0.05, "Ta": 0.18, "Sn": 0.24}, "threshold_shift_V": -0.35, "largest_force_left_eV_per_angstrom": 0.109, "dopants": {"Sn": {"effective_coordination_number": 4.43, "oxygen_bond_angstrom": 1.998, "share_of_its_oxygens_on_Si": 0.22, "share_of_its_oxygens_on_Hf": 0.44}, "Ta": {"effective_coordination_number": 5.1, "oxygen_bond_angstrom": 1.944, "share_of_its_oxygens_on_Si": 0.14, "share_of_its_oxygens_on_Hf": 0.72}}, "Si_O_Si_bridges": 44, "oxygens_on_one_Si": 8, "O_O_bonds": 0}, "structure_from_the_learned_potentials": {"cell_angstrom": [10.5, 10.5, 30.0], "elements": "O O O O O Si Si Si Si O Si Si O O O O O O O O Si Si O O Si Si O O O O Si O O Si Si O O Si O O Si Si Si Si O Si O O O O O O Si Si O O O Si O O O O O Si O O O O O Si O O Hf O Hf Hf Hf Hf O O O O O O O O O O O Hf O O O O O O O O O O O O O O Hf Hf Hf O O O O O Hf Hf Hf O O O O O Hf Hf Hf Hf Hf Hf O Hf O Hf Hf O O O O O Hf Hf O O Hf O O O Ta O O Ta O O O O O Sn O O O Sn O O Ta Ta O O O O O O Ta Ta O", "tags": "011010011110010011100101011000111100001111111011100001110000000000111001221111211121211221222121121212211212212121211212122122221122111121222112111111111111111111111111111", "positions_angstrom": [[1.5, 6.109, 8.802], [9.366, 1.492, 14.411], [0.748, 0.074, 11.58], [9.453, 1.032, 5.476], [0.683, 8.39, 12.909], [4.208, 8.184, 6.481], [9.647, 2.476, 6.27], [8.894, 5.659, 13.65], [2.131, 8.245, 13.654], [3.841, 9.221, 10.675], [7.208, 4.148, 9.747], [3.072, 6.487, 8.669], [7.533, 4.379, 8.172], [9.588, 4.565, 12.65], [8.498, 3.562, 5.857], [2.8, 2.696, 7.795], [9.613, 0.781, 9.883], [0.321, 2.887, 11.106], [5.606, 7.409, 11.747], [9.347, 2.106, 7.834], [7.524, 4.675, 6.585], [9.821, 4.189, 11.093], [7.769, 8.031, 7.914], [1.983, 1.453, 9.917], [6.704, 9.218, 7.944], [0.103, 6.824, 9.267], [8.003, 6.629, 12.645], [3.265, 4.152, 5.71], [8.193, 6.123, 6.201], [9.105, 8.671, 5.674], [0.51, 1.346, 10.592], [4.764, 2.924, 12.457], [8.952, 9.686, 12.196], [5.93, 2.148, 11.605], [9.963, 10.041, 5.987], [0.976, 9.902, 5.467], [5.645, 8.907, 6.759], [2.952, 1.328, 8.659], [5.45, 0.641, 11.273], [8.573, 9.305, 14.822], [6.644, 6.181, 11.887], [4.09, 7.732, 11.272], [10.44, 9.15, 11.675], [5.081, 4.066, 13.619], [10.048, 5.558, 10.18], [2.338, 2.895, 6.238], [1.957, 10.151, 20.832], [3.644, 6.64, 10.173], [6.857, 5.601, 10.379], [3.351, 7.867, 7.834], [0.69, 3.065, 6.106], [9.98, 10.101, 7.609], [4.397, 5.188, 6.348], [4.942, 10.225, 10.07], [6.007, 9.217, 9.397], [8.08, 5.019, 14.919], [5.934, 4.643, 6.145], [2.359, 10.478, 6.082], [3.961, 5.355, 7.917], [3.424, 9.337, 5.661], [2.252, 0.192, 7.715], [2.692, 1.472, 5.488], [4.458, 0.77, 8.923], [8.807, 7.499, 6.807], [10.143, 7.243, 7.67], [4.354, 6.725, 5.734], [0.008, 8.15, 10.312], [8.519, 3.542, 10.43], [6.129, 3.006, 10.214], [9.003, 0.622, 8.391], [7.481, 0.161, 7.961], [3.173, 7.676, 12.57], [3.964, 4.981, 24.104], [5.114, 3.23, 24.529], [8.113, 8.426, 20.314], [7.454, 5.33, 16.81], [2.766, 5.013, 20.358], [0.168, 10.086, 18.506], [10.364, 3.239, 24.533], [9.396, 8.378, 18.6], [4.214, 8.781, 19.417], [1.459, 3.273, 20.926], [2.672, 3.237, 24.479], [1.388, 8.292, 19.012], [5.435, 4.981, 22.715], [7.032, 1.445, 19.18], [9.291, 3.388, 20.033], [5.434, 8.482, 22.712], [10.361, 10.238, 24.528], [5.766, 10.2, 19.128], [7.919, 10.237, 24.478], [7.961, 8.486, 22.521], [5.435, 1.484, 22.71], [10.372, 3.195, 17.083], [2.67, 10.234, 24.475], [0.704, 9.333, 16.426], [3.956, 6.78, 20.814], [2.714, 1.489, 22.52], [4.445, 1.071, 19.74], [2.712, 8.488, 22.515], [7.395, 3.017, 16.681], [5.111, 10.233, 24.525], [5.109, 6.731, 24.527], [4.0, 3.386, 20.596], [6.87, 8.962, 15.891], [1.3, 10.239, 23.002], [9.935, 7.844, 15.726], [7.963, 4.985, 22.523], [10.36, 6.735, 24.529], [8.064, 7.332, 16.379], [7.918, 6.74, 24.478], [6.087, 10.48, 17.119], [6.553, 3.233, 23.003], [8.536, 1.497, 20.475], [1.303, 3.24, 23.004], [6.683, 0.409, 14.754], [6.705, 6.708, 20.786], [7.964, 1.488, 22.522], [6.762, 10.022, 20.882], [7.921, 3.237, 24.48], [5.254, 6.725, 19.157], [3.962, 8.482, 24.101], [9.212, 8.486, 24.106], [7.999, 5.032, 20.295], [6.549, 6.733, 23.003], [9.216, 4.985, 24.107], [2.668, 6.738, 24.471], [3.967, 1.483, 24.103], [9.291, 6.698, 20.541], [2.587, 1.611, 20.267], [6.551, 10.234, 23.003], [0.184, 8.488, 22.716], [5.61, 6.268, 16.88], [2.105, 0.192, 18.008], [2.246, 2.779, 18.61], [6.405, 4.864, 18.938], [9.216, 1.488, 24.107], [5.533, 2.957, 19.422], [0.186, 1.492, 22.716], [2.713, 4.983, 22.518], [1.298, 6.737, 23.0], [0.205, 1.424, 19.542], [5.569, 3.056, 14.793], [0.184, 4.987, 22.714], [0.477, 3.255, 18.846], [6.169, 4.948, 12.811], [4.975, 2.677, 17.526], [8.177, 0.382, 13.523], [6.693, 8.354, 18.766], [9.307, 10.121, 20.348], [0.977, 5.085, 19.162], [10.043, 6.561, 14.299], [2.258, 7.165, 14.873], [9.012, 2.017, 16.308], [7.305, 1.739, 12.451], [5.574, 8.092, 14.786], [0.255, 6.652, 17.102], [4.184, 6.814, 15.457], [9.228, 0.428, 17.392], [3.732, 5.531, 18.705], [2.694, 8.336, 20.471], [0.024, 6.797, 18.929], [1.481, 6.778, 20.878], [6.915, 3.275, 20.937], [2.463, 9.666, 14.369], [4.102, 5.128, 14.335], [3.68, 8.439, 16.762], [3.835, 0.847, 15.856], [5.483, 1.686, 16.073], [2.61, 9.866, 16.321], [8.791, 5.527, 18.377]]}, "structure_after_r2SCAN": {"cell_angstrom": [10.5, 10.5, 30.0], "elements": "O O O O O Si Si Si Si O Si Si O O O O O O O O Si Si O O Si Si O O O O Si O O Si Si O O Si O O Si Si Si Si O Si O O O O O O Si Si O O O Si O O O O O Si O O O O O Si O O Hf O Hf Hf Hf Hf O O O O O O O O O O O Hf O O O O O O O O O O O O O O Hf Hf Hf O O O O O Hf Hf Hf O O O O O Hf Hf Hf Hf Hf Hf O Hf O Hf Hf O O O O O Hf Hf O O Hf O O O Ta O O Ta O O O O O Sn O O O Sn O O Ta Ta O O O O O O Ta Ta O", "tags": "011010011110010011100101011000111100001111111011100001110000000000111001221111211121211221222121121212211212212121211212122122221122111121222112111111111111111111111111111", "positions_angstrom": [[1.5, 6.109, 8.802], [9.288, 1.286, 14.306], [0.7, 0.034, 11.586], [9.453, 1.032, 5.476], [0.647, 8.278, 12.793], [4.208, 8.184, 6.481], [9.647, 2.476, 6.27], [8.87, 5.54, 13.552], [2.069, 8.123, 13.562], [3.79, 9.176, 10.637], [7.175, 4.083, 9.721], [3.072, 6.487, 8.669], [7.533, 4.379, 8.172], [9.63, 4.497, 12.571], [8.498, 3.562, 5.857], [2.8, 2.696, 7.795], [9.609, 0.759, 9.879], [0.336, 2.866, 11.015], [5.616, 7.433, 11.684], [9.347, 2.106, 7.834], [7.524, 4.675, 6.585], [9.824, 4.152, 11.01], [7.769, 8.031, 7.914], [1.999, 1.387, 9.931], [6.704, 9.218, 7.944], [0.093, 6.802, 9.234], [7.95, 6.496, 12.574], [3.265, 4.152, 5.71], [8.193, 6.123, 6.201], [9.105, 8.671, 5.674], [0.514, 1.306, 10.583], [4.72, 2.859, 12.312], [8.886, 9.551, 12.076], [5.916, 2.063, 11.53], [9.963, 10.041, 5.987], [0.976, 9.902, 5.467], [5.645, 8.907, 6.759], [2.952, 1.328, 8.659], [5.433, 0.543, 11.267], [8.467, 9.157, 14.711], [6.553, 6.128, 11.858], [4.082, 7.699, 11.242], [10.403, 9.095, 11.603], [4.938, 3.956, 13.522], [10.015, 5.528, 10.109], [2.338, 2.895, 6.238], [1.901, 9.868, 20.612], [3.657, 6.591, 10.162], [6.736, 5.498, 10.372], [3.351, 7.867, 7.834], [0.69, 3.065, 6.106], [9.98, 10.101, 7.609], [4.397, 5.188, 6.348], [4.897, 10.177, 10.042], [5.983, 9.189, 9.381], [8.069, 4.818, 14.775], [5.934, 4.643, 6.145], [2.359, 10.478, 6.082], [3.961, 5.355, 7.917], [3.424, 9.337, 5.661], [2.252, 0.192, 7.715], [2.692, 1.472, 5.488], [4.458, 0.77, 8.923], [8.807, 7.499, 6.807], [10.143, 7.243, 7.67], [4.354, 6.725, 5.734], [-0.004, 8.136, 10.234], [8.496, 3.507, 10.406], [6.132, 2.888, 10.124], [9.003, 0.622, 8.391], [7.481, 0.161, 7.961], [3.17, 7.564, 12.537], [3.958, 4.699, 23.872], [5.108, 2.948, 24.296], [8.083, 8.168, 20.086], [7.38, 5.124, 16.63], [2.743, 4.732, 20.124], [0.145, 9.842, 18.37], [10.358, 2.958, 24.3], [9.369, 8.136, 18.381], [4.2, 8.518, 19.237], [1.439, 3.0, 20.686], [2.666, 2.956, 24.247], [1.371, 8.017, 18.792], [5.428, 4.7, 22.482], [7.012, 1.176, 18.969], [9.273, 3.154, 19.802], [5.427, 8.201, 22.48], [10.354, 9.957, 24.295], [5.74, 9.944, 18.912], [7.912, 9.955, 24.246], [7.954, 8.205, 22.288], [5.429, 1.203, 22.477], [10.354, 2.93, 16.866], [2.663, 9.953, 24.243], [0.662, 9.187, 16.317], [3.93, 6.492, 20.608], [2.707, 1.208, 22.288], [4.426, 0.812, 19.518], [2.705, 8.207, 22.283], [7.328, 2.791, 16.512], [5.105, 9.952, 24.293], [5.102, 6.45, 24.295], [3.984, 3.121, 20.372], [6.744, 8.74, 15.708], [1.293, 9.958, 22.77], [9.831, 7.721, 15.651], [7.956, 4.704, 22.291], [10.354, 6.454, 24.296], [7.956, 7.13, 16.206], [7.911, 6.458, 24.246], [6.016, 10.295, 16.915], [6.546, 2.952, 22.77], [8.526, 1.256, 20.244], [1.296, 2.958, 22.772], [6.53, 0.205, 14.535], [6.685, 6.456, 20.556], [7.958, 1.207, 22.289], [6.733, 9.741, 20.655], [7.915, 2.955, 24.247], [5.211, 6.482, 18.96], [3.956, 8.201, 23.869], [9.206, 8.205, 23.874], [7.975, 4.775, 20.072], [6.542, 6.452, 22.771], [9.209, 4.704, 23.875], [2.662, 6.457, 24.239], [3.961, 1.201, 23.871], [9.268, 6.44, 20.323], [2.562, 1.322, 20.004], [6.544, 9.953, 22.77], [0.177, 8.207, 22.484], [5.522, 6.053, 16.702], [2.105, -0.019, 17.936], [2.234, 2.545, 18.383], [6.37, 4.614, 18.726], [9.21, 1.207, 23.875], [5.517, 2.699, 19.216], [0.179, 1.21, 22.484], [2.707, 4.702, 22.286], [1.291, 6.456, 22.767], [0.161, 1.186, 19.34], [5.488, 2.932, 14.655], [0.177, 4.706, 22.482], [0.466, 3.007, 18.628], [5.971, 4.984, 12.831], [4.904, 2.489, 17.343], [8.083, 0.232, 13.393], [6.662, 8.111, 18.516], [9.285, 9.86, 20.156], [0.958, 4.839, 18.925], [9.969, 6.502, 14.195], [2.157, 7.047, 14.783], [8.938, 1.774, 16.202], [7.29, 1.689, 12.37], [5.481, 7.836, 14.591], [0.207, 6.423, 16.887], [4.074, 6.612, 15.32], [9.162, 0.191, 17.287], [3.682, 5.297, 18.478], [2.667, 8.058, 20.256], [-0.004, 6.534, 18.713], [1.455, 6.5, 20.654], [6.917, 3.006, 20.71], [2.4, 9.548, 14.256], [3.865, 4.901, 14.273], [3.685, 8.303, 16.599], [3.747, 0.708, 15.707], [5.412, 1.512, 15.888], [2.572, 9.708, 16.194], [8.747, 5.293, 18.16]]}, "run_times": ["melt and quench of 2 cells with the learned potential PET-MAD, 64 runs (171 atoms): 2,475 to 5,397 s each on 4 vCPUs (AMD EPYC, Intel Xeon).", "r²SCAN relaxation, 128 runs (171 atoms): 139 to 2,448 s each on 16 vCPUs (AMD EPYC, Intel Xeon).", "HSE06 single point, 4 runs (171 atoms): 484 to 1,053 s each on 16 vCPUs (AMD EPYC, Intel Xeon)."]}